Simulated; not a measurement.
{"formula": "Ag2AlF5", "space_group": "Cmcm", "property": "Bader charges", "method": {"name": "r²SCAN, with Bader's analysis of the density", "program": "our DFT code", "known_error": "In our tests on over 100 crystals, our DFT code's and VASP's mean charges of an element differed by 0.01 e in the median, and by about 0.3 e at most, in perchlorates, where our DFT code's match a calculation with all the electrons."}, "notes": ["Sites are numbered by element in the order of the structure's list, and are given only where an element's atoms differ by 0.05 e or more.", "A Bader charge is not an oxidation state: in a salt it's usually smaller, and in an alloy it also counts how the atoms share the space.", "Our own script averages the atoms' charges, and gives any maximum of the density on a bond between two like atoms of a non-metal or metalloid to those atoms.", "The remaining notes are on the crystal's structure and ground state.", "r²SCAN puts Cu's and Ag's filled d levels too high, so such a compound's gap is typically 1 to 2 eV too narrow, and can close."], "caution": "The crystal's structure or ground state is in some doubt; see the notes after the results.", "structure": {"cell": {"a": 3.657, "b": 12.526, "c": 9.961}, "sites": [["Ag", "8f", 0, 0.1293, 0.102], ["Al", "4c", 0, 0.85, 0.25], ["F", "4c", 0, 0.344, 0.25], ["F", "8f", 0, 0.0509, 0.6224], ["F", "8f", 0, 0.2523, 0.6213]], "relaxed_in": "r²SCAN", "starting_structure": "a calculated one from the Alexandria database"}, "values": {"mean_charges_e": {"Ag": 0.78, "Al": 2.64, "F": -0.84}, "charges_of_unlike_sites_e": {"F1": -0.89, "F2": -0.83, "F3": -0.83}, "mean_basin_volumes_Å3": {"Ag": 21.3, "Al": 3.0, "F": 13.6}}, "ground_state": {"method": "r²SCAN", "program": "our DFT code", "energy_above_hull_meV_per_atom": 46, "magnetic_order": "none"}, "notes_on_the_results": {"notes": ["The remaining notes are on the crystal's structure and ground state.", "The crystal lies 46 meV per atom above another structure of this formula, one from Alexandria in space group Immm."]}, "run_times": {"this_property": ["Our DFT code, r²SCAN single point with Bader charges (16 atoms, 160 k-points): 24 s on 4 vCPUs (AMD EPYC)."]}}